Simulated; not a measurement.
{"formula": "Cu8Se3S3", "space_group": "R-3m", "property": "relaxed structure and formation energy", "method": {"name": "r²SCAN", "program": "dft", "known_error": "On compounds other than oxides and halides in our tests, it missed measured formation enthalpies by 0.06 eV per atom and volumes by 1.6% on average. Its competing phases and elements may have used any of our builds. Put on one zero, their energies agreed within 0.13 meV per atom in nine of ten, but about one magnetic run in fifty ended in another state."}, "notes": ["A learned potential took the relaxation's first steps, and DFT finished it. No distortion of lower symmetry was looked for, except any that an order of spins or orbitals brings, so the crystal may be unstable against one.", "The hull is built from a list of measured and predicted phases of these elements, in the same method. Most of those were relaxed by a learned potential and then loosely by DFT, which in a few left the potential's cell as it was.", "In our tests the cohesive energies of 22 transition metals missed by 0.4 eV per atom on average, and a compound carries its elements' errors in proportion.", "The states at the Fermi level are averaged over about 0.1 eV.", "A label such as Cu1 counts that element's sites, in the structure's order.", "The formation energy is relative to fcc Cu, trigonal Se and orthorhombic S₈.", "Our list of phases has no other structure of this formula, so none was compared."], "structure": {"cell": {"a": 6.976, "c": 17.342}, "sites": [["Cu", "6c", 0, 0, 0.2475], ["Cu", "18h", 0.1564, 0.8436, 0.0782], ["Se", "9d", 0.5, 0, 0.5], ["S", "3a", 0, 0, 0], ["S", "6c", 0, 0, 0.3757]], "relaxed_in": "r²SCAN", "before_relaxation": {"source": "a calculated one from the Alexandria database", "space_group": "R-3m", "cell": {"a": 7.023, "c": 17.515}, "sites": [["Cu", "6c", 0, 0, 0.2485], ["Cu", "18h", 0.1568, 0.8432, 0.0777], ["Se", "9d", 0.5, 0, 0.5], ["S", "3a", 0, 0, 0], ["S", "6c", 0, 0, 0.3759]]}}, "values": {"formation_energy_eV_per_atom": -0.161, "energy_above_hull_meV_per_atom": 75, "cohesive_energy_eV_per_atom": 3.56, "band_gap_eV": 0.0, "states_at_fermi_level_per_eV_per_atom": 0.25, "unenhanced_sommerfeld_coefficient_mJ_per_K2_per_mol_of_atoms": 0.6, "density_g_per_cm3": 5.74, "volume_Å3_per_atom": 17.4, "magnetic_order": "none", "dimensions_of_bonding": 3, "is_polar": false, "nearest_neighbours_Å": {"Cu–S": 2.22, "Cu–Se": 2.45}, "neighbours": {"Cu1": "1 S at 2.22 Å and 3 Se at 2.45 Å [CuSSe₃, with angles of 91 and 125°]", "Cu2": "2 S at 2.23 and 2.33 Å and 2 Se at 2.48 Å [CuS₂Se₂, with angles of 89, 94, 121 and 128°]", "Se": "6 Cu (2 at 2.45 and 4 at 2.48 Å)", "S1": "6 Cu at 2.33 Å", "S2": "4 Cu (1 at 2.22 and 3 at 2.23 Å)"}, "shortest_distances_of_other_pairs_Å": {"Cu–Cu": 3.27}, "lowest_mixture_of_other_formulas": [{"formula": "Cu3S2", "space_group": "P-42_1m", "share_of_atoms": 0.417, "formation_energy_eV_per_atom": -0.267, "structure_is_by_analogy": true}, {"formula": "Cu3Se2", "space_group": "P-42_1m", "share_of_atoms": 0.298, "formation_energy_eV_per_atom": -0.191, "structure_is_from": "the Materials Project"}, {"formula": "Cu3Se2S", "space_group": "Cmcm", "share_of_atoms": 0.286, "formation_energy_eV_per_atom": -0.239, "structure_is_from": "OQMD"}], "energy_above_that_mixture_meV_per_atom": 75}, "notes_on_the_results": {"notes": ["Through its 3 Se and 1 S, Cu1 shares edges with 3 Cu, and corners with 12 Cu (Cu–Se/S–Cu 90 to 180°). Through its 2 Se and 2 S, Cu2 shares edges with 3 Cu, and corners with 12 Cu (Cu–S/Se–Cu 90 to 180°).", "No lower state came from starting with parallel spins.", "Its electrons could fill whole bands, but these overlap the next by at least 1.09 eV."]}, "run_times": {"relaxation_and_ground_state": ["The learned potential PET-MAD, first guess at the structure, which DFT may not use (14 atoms): 18 s on 4 vCPUs (Intel Xeon).", "r²SCAN single point, 5 runs (14 atoms): from 18 s (5×5×5 k-mesh, light settings) to 44 s (7×7×7 k-mesh) on 4 vCPUs (Intel Xeon), summing to 2.2 min.", "r²SCAN relaxation (14 atoms, 196 k-points, 4 steps): 16 s on 16 vCPUs (Intel Xeon).", "r²SCAN single point with band energies (14 atoms, 6×6×6 k-mesh, bands at 111 k-points): 18 s on 16 vCPUs (Intel Xeon).", "Together these used 19 vCPU-minutes."]}}